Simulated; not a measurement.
{"property": "adsorption energy", "adsorbate": "CHF3", "adsorbate_name": "trifluoromethane", "adsorbate_formula": "CHF3", "surface": "a free monolayer of WS₂", "series": ["Adsorption of the fluoromethanes on a free monolayer of WS₂, changing the number of F", "Adsorption of compounds of C on a free monolayer of WS₂, changing the ligands", "Adsorption of CHF3 on layered materials, changing the material"], "definition": "The energy of the slab with one adsorbate, less those of the relaxed clean slab and the free adsorbate, so that a negative one means binding. It has no zero-point, thermal or spin–orbit term.", "method": "Plane-wave PAW DFT, with a dipole correction and Gaussian smearing of 0.01 eV, extrapolated to none. r²SCAN+rVV10 relaxed the slabs at a cutoff of 570 eV with a shifted 2×2 mesh. rev-vdW-DF2, RPBE-D3, HSE06-D3 and ωB97M-V are self-consistent single points on those structures, at 510 eV (570 for ωB97M-V). D3 is the dftd3 library's, with zero damping for RPBE and Becke–Johnson damping for HSE06. The free adsorbate is in a box, at Γ. The DFT code's cutoffs are the middle of a smooth edge, and its single points have its search for lower electronic states. The slab's runs have no spin, and that with the adsorbate was tested for a magnetic state.", "slab": "The sheet has the bulk crystal's lattice, and one atom is held so that it can't drift. Its cell has 32 S and 16 W, and one adsorbate on one side, which is 0.72 per nm².", "search": "The learned potential PET-MAD with D3 and another learned potential proposed poses from 208 starts and 48 further moves. DFT took a few steps in 10 trials, and went on to relax 4. The search was for the whole molecule, and didn't look for its reactions, whose products may lie much lower. Starts were put in contact, so a barrier may lie between the gas and a structure here.", "known_errors": "Against 9 measured energies of hydrocarbons, N₂ and CO on graphite or graphene, r²SCAN+rVV10 passed our check. It missed them by 0.01 eV on average (3% of their mean), and changes between like cases by 0.02 eV (7%). The other methods' errors in the energies were 6% in rev-vdW-DF2 and 6% in RPBE-D3. None of those adsorbates had F, so this case counts as unchecked. In 76 adsorptions of molecules on silicon and, less often, its oxide and nitride, mostly weak ones, the mean differences from our values corrected to CCSD(T) were 8% (0.05 eV) for r²SCAN+rVV10, 10% for rev-vdW-DF2, 12% for ωB97M-V, 15% for RPBE-D3 and 17% for HSE06-D3. In 70 random cases, two searches that were at least as thorough as this one differed by over 0.05 eV in five (by up to 1.2 eV, or about 50%), and in a sixth only one of them found a minimum with the molecule whole. So a lower structure is missed in a few per cent or more. In 25 cases, 1.3 to 2 times the area moved the energy by 0.02 eV on average (1%), and 0.19 at most. In 27 cases on nine crystalline faces, a slab half as thick again moved it by 0.01 eV on average (1%) and 0.08 at most, but on rutile TiO₂(110) the thickness moved it by up to 0.3 eV (12%).", "adsorption_energy_eV": {"r²SCAN+rVV10": -0.19, "rev-vdW-DF2": -0.16, "RPBE-D3": -0.16, "HSE06-D3": -0.21, "ωB97M-V": -0.21}, "agreement": "The 5 functionals agree on the sign. They span 0.05 eV, or 26% of r²SCAN+rVV10's value.", "in_r²SCAN+rVV10": {"geometry": {"about": "A bond here is a distance within 0.4 Å of the sum of two covalent radii, or 0.3 Å with H.", "binding": "No atom of it is within bonding distance of the surface, and it has no ordinary hydrogen bond.", "pair_that_comes_nearest_to_a_bond_ang": {"adsorbate H to surface S": 3.09}, "height_of_its_lowest_F_over_the_outermost_S_ang": 3.01, "its_most_changed_bonds_free_and_adsorbed_ang": {"C–F": [[1.338, 1.336], [1.338, 1.34], [1.339, 1.34]], "C–H": [[1.091, 1.092]]}, "largest_move_in_the_slab_but_for_H_ang": {"S": 0.0}, "shortest_distance_to_its_periodic_images_ang": 10.51}, "parts_of_the_energy_eV": {"straining_the_slab": 0.0, "straining_the_adsorbate": 0.0, "joining_the_two_in_those_shapes": -0.19}, "rVV10's_term_within_the_whole_eV": -0.14, "bader_charges_e": {"net_on_the_adsorbate's_atoms": -0.02}, "dipole_of_the_free_adsorbate_debye": 1.56, "shift_of_the_vacuum_level_on_adsorption_eV": 0.21, "vibrations": {"about": "Harmonic and unscaled. The slab is fixed. Modes against the surface are rough, and those under 100 cm⁻¹ aren't listed.", "free_per_cm": [3102, 1376, 1375, 1133, 1128, 1125, 696, 503, 503], "adsorbed_per_cm": [3089, 1374, 1370, 1134, 1120, 1111, 694, 503, 502], "change_of_zero_point_energy_on_adsorption_eV": 0.01}, "structure": {"about": "In Å, from the slab's nearest atom, with z along the outward normal.", "cell_ang": [[12.682, 0.0, 0.0], [-6.341, 10.983, 0.0], [0.0, 0.0, 20.0]], "adsorbate": ["C -1.52 -0.96 3.27", "H -0.73 -1.41 2.65", "F -1.25 -1.13 4.57", "F -2.70 -1.53 3.01", "F -1.62 0.35 3.03"], "nearest_atoms_of_the_slab": ["S 0.00 0.00 0.00", "S -1.59 -2.75 0.00", "S -3.17 0.00 0.00", "S 1.58 -2.75 0.00", "S -4.75 -2.75 0.01", "S -1.59 2.74 0.01", "W 0.00 -1.83 -1.56", "W -3.17 -1.83 -1.56", "W -1.59 0.92 -1.56", "S 0.00 -5.49 0.00"]}}, "orbital_levels_from_the_vacuum_eV": {"about": "A thin slab's edges differ from a thick crystal's, and may be those of either face. An empty level within 1.2 eV of the vacuum is left out.", "r²SCAN+rVV10": {"clean_slab_over_the_whole_zone": {"highest_filled": -5.95, "lowest_empty": -3.98}, "free_adsorbate": {"highest_filled": -9.95}, "clean_slab_on_the_mesh": {"highest_filled": -6.01, "lowest_empty": -3.9}, "with_the_adsorbate_on_the_mesh": {"highest_filled": -6.21, "lowest_empty": -4.11, "shares_of_those_on_the_adsorbate": [0.0, 0.0]}}, "HSE06": {"clean_slab_over_the_whole_zone": {"highest_filled": -6.12, "lowest_empty": -3.79}, "free_adsorbate": {"highest_filled": -11.04}, "clean_slab_on_the_mesh": {"highest_filled": -6.19, "lowest_empty": -3.69}, "with_the_adsorbate_on_the_mesh": {"highest_filled": -6.41, "lowest_empty": -3.92, "shares_of_those_on_the_adsorbate": [0.0, 0.0]}}}, "runs_below": "They are those on the slab with its adsorbate, and any that ran out of memory. The references' had like inputs, and are left out with their warnings. The first steps were stopped after six on purpose, which the DFT code can call a failure.", "run_times": ["relaxations with a learned potential, and not DFT (53 atoms): 5 s on one shared H100.", "search for poses with the learned potential PET-MAD-S 1.6.0 and D3 (53 atoms): 688 s on 16 vCPUs (AMD EPYC).", "r²SCAN+rVV10 first steps from several poses in the DFT code, 3 runs (53 atoms): 300 to 486 s each on 8 vCPUs (AMD EPYC, Intel Xeon).", "r²SCAN+rVV10 relaxation, 3 runs (53 atoms): 72 to 192 s each on 8 vCPUs (Intel Xeon).", "r²SCAN+rVV10 forces at displaced structures, for vibrations, in the DFT code (53 atoms): 1,372 s on 8 vCPUs (Intel Xeon).", "r²SCAN+rVV10 single point, 2 runs (53 atoms): 180 to 227 s each on 8 vCPUs (AMD EPYC).", "rev-vdW-DF2 and RPBE single points (53 atoms): 59 s on 8 vCPUs (Intel Xeon).", "HSE06 single point (53 atoms): 792 s on 8 vCPUs (AMD EPYC).", "run in the DFT code that needed more memory: 3,048 s on 8 vCPUs (Intel Xeon).", "ωB97M-V single point (53 atoms): 1,000 s on 16 vCPUs (AMD EPYC)."]}